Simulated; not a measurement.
{"formula": "MgNi7P2", "space_group": "I4/mmm", "property": "orbital make-up of the electronic states", "method": {"name": "r²SCAN, with Löwdin's projections of the states", "program": "our DFT code", "known_error": "In our tests on 61 crystals, our DFT code and VASP agreed within 0.05 eV on a centre and 1 point on a share nine times in ten, but another choice of orbitals often changes a share by 10 to 60% of itself, and typically moves a centre by 0.1 eV, or by 0.3 for an early metal's d and 0.7 for a metal's p."}, "notes": ["Our DFT code projects the states on free atoms' orbitals, made orthogonal by Löwdin's method, and our own script averages over energy, so counts and shares are approximate.", "A shell's centre is the mean energy of the middle 80% of its filled states, over all its element's atoms, and its marks are the means around their 10% and 90% points. Its count includes its share of the bonds, so a formally empty shell has one too.", "Energies are from the Fermi level, and states are counted down to −12 eV, or −17 for P 3p. A shell may have gaps between its marks, so its centre is a mean and needn't be a level. Weight in a distant band can pull a mark far out, and the centre too.", "Densities of states are of both spins, and are converged to about 5%, except beside narrow peaks and in dips. Those at the Fermi level are averaged over about 0.1 eV, so beside a steep edge they take in its tail.", "The rest of the states lies in shells that aren't named, such as most elements' outer s, or in no orbital, as between the atoms. Most metals' empty p shells aren't projected on, so their neighbours' counts and shares take in part of that weight."], "structure": {"cell": {"a": 3.624, "c": 17.787}, "sites": [["Mg", "2a", 0, 0, 0], ["Ni", "2b", 0, 0, 0.5], ["Ni", "4d", 0, 0.5, 0.25], ["Ni", "8g", 0, 0.5, 0.1045], ["P", "4e", 0, 0, 0.3274]], "relaxed_in": "r²SCAN", "starting_structure": "a calculated one from the Alexandria database"}, "values": {"filled_shells": {"Ni 3d": {"electrons_per_atom": 8.9, "centre_eV": -2.13, "lower_mark_eV": -4.0, "upper_mark_eV": -0.8}, "P 3p": {"electrons_per_atom": 3.9, "centre_eV": -5.81, "lower_mark_eV": -7.4, "upper_mark_eV": -2.3}}, "states_at_the_fermi_level_per_eV_per_atom": 0.41, "mean_states_per_eV_per_atom_in_ranges_from_the_fermi_level": {"−1.5 to 0 eV": 1.38, "−0.3 to 0 eV": 0.57, "0 to 0.3 eV": 0.51, "0 to 1.5 eV": 0.41}, "shares_at_the_fermi_level_percent": {"Ni 3d": 72, "P 3p": 13, "the rest": 14}, "states_at_the_fermi_level_per_eV_per_atom_of_its_element": {"Ni 3d": 0.43, "P 3p": 0.28}}, "ground_state": {"method": "r²SCAN", "program": "our DFT code", "energy_above_hull_meV_per_atom": 83, "magnetic_order": "none"}, "notes_on_the_results": {"notes": ["Within 1.5 eV of the Fermi level the density of states, per eV and atom and averaged over about 0.1 eV, is highest (2.43) at −1.00 eV. Within 1.5 eV of the Fermi level it is lowest (0.34) at +1.15 eV."]}, "run_times": {"this_property": ["Our DFT code, r²SCAN single point with density of states (10 atoms, 10×10×10 k-mesh, 19×19×19 k-mesh for the density of states): 43 s on 16 vCPUs (Intel Xeon)."]}}